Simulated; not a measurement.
{"formula": "Li4CrO5", "space_group": "C2/c", "property": "relaxed structure and formation energy", "method": {"name": "r²SCAN", "program": "dft", "known_error": "On oxides and halides in our tests, it missed measured formation enthalpies by 0.07 eV per atom and volumes by 1% on average. Its competing phases and elements may have used any of our builds. Put on one zero, their energies agreed within 0.13 meV per atom in nine of ten, but about one magnetic run in fifty ended in another state."}, "notes": ["A learned potential took the relaxation's first steps, and DFT finished it. No distortion of lower symmetry was looked for, except any that an order of spins or orbitals brings, so the crystal may be unstable against one.", "The hull is built from a list of measured and predicted phases of these elements, in the same method. Most of those were relaxed by a learned potential and then loosely by DFT, which in a few left the potential's cell as it was.", "In our tests the cohesive energies of 22 transition metals missed by 0.4 eV per atom on average, and a compound carries its elements' errors in proportion.", "A label such as Li1 counts that element's sites, in the structure's order.", "The formation energy is relative to bcc Li, antiferromagnetic bcc Cr and O₂ molecules.", "The relaxed crystal is itself among the listed phases, one from the Materials Project.", "The gap in r²SCAN is typically 20 to 30% too narrow, by our tests."], "caution": "Some of these results are doubtful; see the notes after them.", "structure": {"cell": {"a": 8.582, "b": 5.732, "c": 7.72, "beta": 98.07}, "sites": [["Li", "8f", 0.1082, 0.1711, 0.4452], ["Li", "8f", 0.1988, 0.3364, 0.1485], ["Cr", "4e", 0, 0.6704, 0.25], ["O", "4e", 0, 0.371, 0.25], ["O", "8f", 0.0884, 0.18, 0.9285], ["O", "8f", 0.1837, 0.3306, 0.6593]], "relaxed_in": "r²SCAN", "before_relaxation": {"source": "a calculated one from the Materials Project", "space_group": "C2/c", "cell": {"a": 8.756, "b": 5.831, "c": 7.916, "beta": 97.79}, "sites": [["Li", "8f", 0.1068, 0.1732, 0.4445], ["Li", "8f", 0.1989, 0.336, 0.148], ["Cr", "4e", 0, 0.6713, 0.25], ["O", "4e", 0, 0.3713, 0.25], ["O", "8f", 0.0887, 0.1791, 0.9275], ["O", "8f", 0.182, 0.3288, 0.6594]]}}, "values": {"formation_energy_eV_per_atom": -2.073, "energy_above_hull_meV_per_atom": 22, "cohesive_energy_eV_per_atom": 4.47, "band_gap_eV": 1.46, "gap_is_direct": false, "least_direct_gap_eV": 1.5, "density_g_per_cm3": 2.82, "volume_Å3_per_atom": 9.4, "magnetic_order": "none", "dimensions_of_bonding": 3, "is_polar": false, "nearest_neighbours_Å": {"Cr–O": 1.71, "Li–O": 1.92}, "neighbours": {"Li1": "5 O at 1.92 to 2.06 Å [LiO₅ trigonal bipyramid]", "Li2": "5 O at 1.92 to 2.03 Å [LiO₅ trigonal bipyramid]", "Cr": "5 O (2 at 1.71, 1 at 1.72 and 2 at 1.81 Å) [CrO₅ trigonal bipyramid]", "O1": "1 Cr at 1.72 Å and 4 Li (2 at 1.98 and 2 at 2.01 Å)", "O2": "1 Cr at 1.71 Å and 4 Li at 2.00 to 2.06 Å", "O3": "1 Cr at 1.81 Å and 4 Li (2 at 1.92, 1 at 1.93 and 1 at 2.06 Å)"}, "shortest_distances_of_other_pairs_Å": {"Li–Li": 2.62, "Li–Cr": 2.75}, "lowest_mixture_of_other_formulas": [{"formula": "Li2CrO4", "space_group": "R-3", "share_of_atoms": 0.7, "formation_energy_eV_per_atom": -2.143, "structure_is_from": "the Materials Project"}, {"formula": "Li2O", "space_group": "Fm-3m", "share_of_atoms": 0.3, "formation_energy_eV_per_atom": -1.982, "structure_is_from": "the Materials Project"}], "energy_above_that_mixture_meV_per_atom": 22}, "notes_on_the_results": {"notes": ["Through its 5 O, Li1 shares edges with 5 Li and 1 Cr, and corners with 5 Li (Li–O–Li 111 to 168°) and 3 Cr. Through its 5 O, Li2 shares edges with 4 Li and 2 Cr, and corners with 7 Li (Li–O–Li 111 to 169°) and 1 Cr. Through its 5 O, Cr shares edges with 6 Li, and corners with 8 Li.", "Learned potentials relaxed some other structures of this formula and put them higher, and DFT didn't calculate them, so one may still be lower. The nearest is in space group P-1, and is estimated to lie about 25 meV per atom higher.", "No moments survive from a start with parallel spins.", "The band gap is indirect, from a point near k = (0.34, 0, 0.06) to the zone-boundary point k = (0.5, 0.5, 0). The least direct gap lies at a point near k = (0.29, 0, 0.01). Here k is in the reciprocal axes of the conventional cell."]}, "run_times": {"relaxation_and_ground_state": ["r²SCAN single point (20 atoms, 48 k-points, spin-polarised): 14 s on 4 vCPUs (Intel Xeon Platinum 8488C).", "r²SCAN single point (20 atoms, 196 k-points): 8 s on 16 vCPUs (AMD EPYC).", "r²SCAN relaxation (20 atoms, 48 k-points, 6 steps): 8 s on 4 vCPUs (Intel Xeon 6975P-C).", "r²SCAN single point with band energies (20 atoms, 48 k-points, bands at 118 k-points): 5 s on 16 vCPUs (AMD EPYC).", "r²SCAN single point with band energies, 2 runs (20 atoms, 48 k-points): 6 s (bands at 11 k-points) and 8 s (bands at 34 k-points) on 4 vCPUs (AMD EPYC).", "Together these used 5.9 vCPU-minutes."]}}